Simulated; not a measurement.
{"formula": "Zr4CuInC2", "space_group": "P-6m2", "property": "orbital make-up of the electronic states", "method": {"name": "r²SCAN, with Löwdin's projections of the states", "program": "our DFT code", "known_error": "In our tests on 61 crystals, our DFT code and VASP agreed within 0.05 eV on a centre and 1 point on a share nine times in ten, but another choice of orbitals often changes a share by 10 to 60% of itself, and typically moves a centre by 0.1 eV, or by 0.3 for an early metal's d and 0.7 for a metal's p."}, "notes": ["Our DFT code projects the states on free atoms' orbitals, made orthogonal by Löwdin's method, and our own script averages over energy, so counts and shares are approximate.", "A shell's centre is the mean energy of the middle 80% of its filled states, over all its element's atoms, and its marks are the means around their 10% and 90% points. Its count includes its share of the bonds, so a formally empty shell has one too.", "Energies are from the Fermi level, and states are counted down to −12 eV, or −17 for Zr 4d, In 5s, In 5p and C 2p. A shell may have gaps between its marks, so its centre is a mean and needn't be a level. Weight in a distant band can pull a mark far out, and the centre too.", "Densities of states are of both spins, and are converged to about 5%, except beside narrow peaks and in dips. Those at the Fermi level are averaged over about 0.1 eV, so beside a steep edge they take in its tail.", "The rest of the states lies in shells that aren't named, such as most elements' outer s, or in no orbital, as between the atoms. Most metals' empty p shells aren't projected on, so their neighbours' counts and shares take in part of that weight.", "These states are calculated without spin–orbit coupling, which would split In 5p."], "structure": {"cell": {"a": 3.347, "c": 14.144}, "sites": [["Zr", "2g", 0, 0, 0.3224], ["Zr", "2h", "1/3", "2/3", 0.1421], ["Cu", "1a", 0, 0, 0], ["In", "1d", "1/3", "2/3", 0.5], ["C", "2i", "2/3", "1/3", 0.236]], "relaxed_in": "r²SCAN", "starting_structure": "a calculated one from the Open Quantum Materials Database"}, "values": {"filled_shells": {"Zr 4d": {"electrons_per_atom": 2.9, "centre_eV": -2.55, "lower_mark_eV": null, "upper_mark_eV": -0.6}, "Cu 3d": {"electrons_per_atom": 9.7, "centre_eV": -3.39, "lower_mark_eV": -3.9, "upper_mark_eV": -2.7}, "In 5s": {"electrons_per_atom": 1.2, "centre_eV": -5.25, "lower_mark_eV": -7.7, "upper_mark_eV": -2.2}, "In 5p": {"electrons_per_atom": 2.3, "centre_eV": -2.27, "lower_mark_eV": null, "upper_mark_eV": -0.7}, "C 2p": {"electrons_per_atom": 3.3, "centre_eV": -3.28, "lower_mark_eV": -4.6, "upper_mark_eV": -2.3}}, "states_at_the_fermi_level_per_eV_per_atom": 0.6, "mean_states_per_eV_per_atom_in_ranges_from_the_fermi_level": {"−1.5 to 0 eV": 0.55, "−0.3 to 0 eV": 0.38, "0 to 0.3 eV": 0.85, "0 to 1.5 eV": 0.47}, "shares_at_the_fermi_level_percent": {"Zr 4d": 69, "C 2p": 5, "In 5p": 4, "Cu 3d": 3, "In 5s": 1, "the rest": 18}, "states_at_the_fermi_level_per_eV_per_atom_of_its_element": {"Zr 4d": 0.83, "Cu 3d": 0.14, "In 5s": 0.03, "In 5p": 0.2, "C 2p": 0.12}}, "ground_state": {"method": "r²SCAN", "program": "our DFT code", "energy_above_hull_meV_per_atom": 98, "magnetic_order": "none"}, "notes_on_the_results": {"notes": ["Part of Zr 4d lies far down, among the s bands, which pull its lower mark down to −6.8 eV, so that isn't given as a value.", "Part of In 5p lies far down, among the s bands, which pull its lower mark down to −6.3 eV, so that isn't given as a value.", "Within 1.5 eV of the Fermi level the density of states, per eV and atom and averaged over about 0.1 eV, is highest (0.88) at +0.15 eV. It stays above half of that from −0.08 to +0.38 eV. Within 1.5 eV of the Fermi level it is lowest (0.27) at +0.95 eV."]}, "run_times": {"this_property": ["Our DFT code, r²SCAN single point with density of states (8 atoms, 432 k-points, 2,645-point k-mesh for the density of states): 42 s on 4 vCPUs (AMD EPYC)."]}}